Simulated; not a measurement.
{"formula": "CsMnZrF7", "space_group": "Cmcm", "property": "refractive index and optical absorption", "method": {"name": "r²SCAN+U by independent particles, moved to HSE06's gap, without excitons, local fields, phonons or spin–orbit coupling", "program": "dft", "known_error": "We have no test on magnets, and in our tests on 54 other crystals with direct gaps over 1.2 eV, it missed the refractive index measured below the gap by 3% on average."}, "notes": ["In a magnet one shift for all transitions is crude, and those within an ion's own shell, which colour many such crystals, are missing.", "The onsets share the error of HSE06's gap. We have no test on such salts of divalent manganese, and in our tests on ten ionic halides without moments, to which it gave 4 to 6 eV, HSE06 was 1.1 to 2.6 eV narrower than the measured band gap.", "The remaining notes are on the crystal's structure and ground state.", "In our tests on five chlorides and bromides, the gap in r²SCAN with a U was up to 1.5 eV too narrow. We have tested no fluoride, whose gap may be several eV too narrow.", "r²SCAN+U can choose the wrong magnetic order, or give one to a crystal that really has none."], "caution": "Some of these results are doubtful; see the notes after them.", "values": {"refractive_index_at_long_wavelengths": 1.53, "electronic_permittivity": 2.34, "refractive_index_at_589_nm": 1.54, "refractive_index_at_589_nm_by_polarisation": {"along a": 1.55, "along b": 1.54, "along c": 1.54}, "birefringence_at_long_wavelengths": 0.01, "birefringence_at_589_nm": 0.01, "abbe_number": 75, "onset_of_direct_absorption_at_1_per_μm_eV": 7.25, "onset_above_band_gap_eV": 1.2, "onset_of_direct_absorption_at_10_per_μm_eV": 7.35, "direct_absorption_at_589_nm_per_μm": 0, "efficiency_of_an_ideal_solar_cell_0.5_μm_thick_by_direct_absorption_percent": 0.0}, "structure": {"cell": {"a": 6.652, "b": 11.301, "c": 8.406}, "sites": [["Cs", "4a", 0, 0, 0], ["Mn", "4c", 0, 0.3108, 0.25], ["Zr", "4c", 0, 0.6897, 0.25], ["F", "4c", 0, 0.507, 0.25], ["F", "8f", 0, 0.3037, 0.5075], ["F", "8g", 0.184, 0.843, 0.25], ["F", "8g", 0.1985, 0.1448, 0.25]], "relaxed_in": "r²SCAN+U (U = 1.7 eV on Mn)", "starting_structure": "a guess, made by putting other elements into another crystal's structure, and relaxing or resizing it with learned potentials"}, "ground_state": {"method": "r²SCAN+U", "program": "dft", "energy_above_hull_meV_per_atom": 0, "magnetic_order": "antiferromagnetic", "kind_of_order_is_decided_in_this_method": false}, "notes_on_the_results": {"notes": ["Every transition is moved up by 1.22 eV, which makes the least direct gap 6.08 eV, as in HSE06. The band gap in HSE06 is 6.05 eV, and without phonons nothing is absorbed between the two.", "The transition across r²SCAN+U's least direct gap is weak: its Kane energy 2|p|²/m is 0.01 eV, as a mean over polarisations (0.00 along a, 0.00 along b and 0.04 along c). That is summed over the 2 transitions within about 0.03 eV of the lowest. The first transition at that point whose mean Kane energy is 1 eV or more lies 2.96 eV higher.", "Direct absorption that is under 1 per μm, but can still matter in a thick piece, begins at the least direct gap of 6.08 eV.", "Some polarisation reaches 1 per μm at 6.19 eV, but from 6.65 to 7.21 eV none does, and only at 7.29 eV do they all. By axis, it is first reached at 7.22 eV along a, 7.27 eV along b and 6.19 eV along c. In between, the strongest absorption falls back to 0.02 per μm, at 6.37 eV.", "Up to 13 eV, the mean ε₂, smoothed by 0.1 eV, has peaks of 0.42 at 7.4 eV, 1.7 at 9.1 eV, 1.9 at 9.5 eV and 2.6 at 11.4 eV.", "A weaker band lies below the main absorption, and the onset at 1 per μm may be either's.", "The remaining notes are on the crystal's structure and ground state.", "The magnetic order is undecided, since the lowest states are too close to rank with confidence.", "The gap depends on the order: in r²SCAN+U and on the same k-points, another state, with a net moment of 5.0 μB per formula unit, has a gap that is 0.28 eV narrower."]}, "run_times": {"this_property": ["HSE06 single point with band energies (40 atoms, 12 k-points, bands at 4 k-points, spin-polarised): 60 s on 32 vCPUs (AMD EPYC).", "r²SCAN+U single point with independent-particle optics (40 atoms, 72 k-points, 36-point k-mesh for the optics, 340 bands, k·p interpolation between the k-points, spin-polarised): 3.4 min on 16 vCPUs (Intel Xeon).", "r²SCAN+U single point with independent-particle optics (40 atoms, 72 k-points, 1 k-point for the optics, 120 empty bands, spin-polarised): 2.5 min on 16 vCPUs (Intel Xeon).", "Together these used 2.1 vCPU-hours."]}}